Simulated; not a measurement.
{"material": "amorphous SiO₂/largely crystalline HfO₂ with an oxide layer of 50% In and 50% Li, at 3.6×10¹⁴ cations/cm²", "family": "thinner and thicker dipole layers between amorphous silica and largely crystalline hafnia", "design": {"dopant": "Li", "codopant": "In", "share": 50, "cations": 4}, "added_cations_1e14_per_cm2": {"In": 1.81, "Li": 1.81}, "method": "Learned potentials made this structure. NEP89 quenched the two films, and PET-MAD relaxed them, and then, with every mass set to 25 u, melted the middle of the stack at 5000 K, held it at 3200 K for 4.5 ps, cooled it to 1400 K in 9 ps and then to 100 K, and relaxed it. r²SCAN at 500 eV (PAW, Γ point, dipole correction) then relaxed it for up to 12 steps, towards 0.12 eV/Å. Atoms tagged 0 stayed where the potentials put them, and those tagged 2 moved as one body. The undoped stacks' and crystalline oxides' values were calculated beforehand in the DFT code, with the same PAW files. A threshold shift is the vacuum step of a blank, which is the same stack with a layer of HfO₂, less this stack's. The blank's layer has as many cations as this one. What HSE06 adds to the blank is taken from a blank with eight. No cell was tested for whether bonds still join the silica to the hafnia.", "check_against_measurements": "At this dose the method failed its check. With La, Al and Y, mean shifts from the blank were 0.165 V off, where predicting no shift gives 0.166, though the three came out in the measured order. From the stack with no layer, which wasn't the check's zero, they were 0.05 V off. The measured values were interpolated or scaled from other doses, and the other elements and quantities are unchecked at this one. No measured shift was compared for In. No measured shift was compared for Li.", "limits": "There is no silicon channel, gate metal or fixed charge, and the layer was put at the interface by hand. The potentials have no explicit long-range electrostatics. PET-MAD's energies favour large dipoles more than r²SCAN's do, so it probably exaggerates differences between layers. The slab's free faces can set its gap. The melt's height is fixed by an assumed volume for each oxide, which the added thickness mostly repeats.", "note": "This is one small glass. Its step scatters from glass to glass by 0.6 to 1.2 V, depending on the layer, so only the mean of many is a prediction. A state's shares are as the DFT code divides it among the atoms, and another division would give other shares.", "zero_of_the_shifts": "The blank only adds HfO₂ to HfO₂, which should shift nothing, yet its vacuum step lies 0.21 ± 0.05 V from that of the stack with no layer, for an unknown cause. So the zero of these shifts is unsure by about that much, and those from the blank were mostly more negative than the measured ones.", "threshold_shift_of_all_cells_V": {"mean": -0.477, "standard_error": 0.083, "cells": 128, "mean_from_the_stack_with_no_layer": -0.264}, "r2SCAN": {"vacuum_step_hafnia_less_silica_eV": -0.799, "slab_gap_eV": 3.615, "highest_filled_state_shares": {"O": 0.94, "Si": 0.0, "Hf": 0.04, "In": 0.0, "Li": 0.01}, "lowest_empty_state_shares": {"O": 0.55, "Si": 0.13, "Hf": 0.08, "In": 0.23, "Li": 0.02}, "threshold_shift_V": -0.201, "largest_force_left_eV_per_angstrom": 0.083, "dopants": {"In": {"effective_coordination_number": 4.92, "oxygen_bond_angstrom": 2.168, "share_of_its_oxygens_on_Si": 0.9, "share_of_its_oxygens_on_Hf": 0.3}, "Li": {"effective_coordination_number": 2.98, "oxygen_bond_angstrom": 1.887, "share_of_its_oxygens_on_Si": 0.83, "share_of_its_oxygens_on_Hf": 0.5}}, "Si_O_Si_bridges": 40, "oxygens_on_one_Si": 16, "O_O_bonds": 0}, "structure_from_the_learned_potentials": {"cell_angstrom": [10.5, 10.5, 27.0], "elements": "O O Si O O O O Si Si O O Si O O O Si O O Si Si Si O O Si O O O Si O O Si Si O O O O O Si Si O O O Si Si O O Si O O Si O O O O O O O O O Si O Si Si O O O O Si Si O O Si O Hf O Hf O Hf Hf O O Hf Hf O O O O Hf O O O O O O O Hf O Hf O Hf O Hf O O Hf O O Hf O O O Hf O Hf O O O O O Hf O O O Hf O O O O Hf Hf O Hf Hf Hf O O O Hf O O O O O Hf In Li O O In Li O O", "tags": "01110100010100111001001000001100110001001010111011101010000110101111011111221112112122221122211211111212211122222222111112111212122112122221122211111111", "positions_angstrom": [[2.293, 9.936, 6.991], [7.146, 9.373, 10.407], [4.288, 8.162, 10.674], [3.944, 2.852, 9.992], [10.026, 10.475, 7.197], [8.604, 1.132, 14.644], [7.614, 9.796, 5.888], [3.198, 8.731, 6.397], [0.568, 2.601, 8.464], [6.093, 3.135, 14.097], [9.346, 1.275, 5.1], [4.972, 3.198, 15.343], [1.461, 1.271, 8.472], [9.196, 4.045, 5.231], [3.398, 3.248, 14.853], [6.302, 5.911, 9.62], [0.201, 0.182, 13.24], [6.15, 9.936, 8.043], [1.002, 10.329, 7.891], [5.558, 2.721, 9.901], [3.392, 6.002, 7.273], [3.493, 7.612, 7.55], [7.573, 6.444, 10.421], [0.441, 7.893, 5.597], [5.853, 1.203, 6.082], [0.282, 7.858, 7.238], [1.754, 5.787, 7.34], [6.083, 5.442, 6.539], [7.984, 9.953, 12.838], [4.54, 9.591, 9.947], [0.398, 6.431, 8.049], [9.341, 2.633, 6.02], [6.139, 4.254, 10.017], [7.396, 6.333, 13.111], [2.081, 8.043, 5.325], [0.166, 2.857, 6.922], [4.703, 9.292, 5.915], [3.006, 4.085, 9.515], [6.062, 10.117, 6.427], [10.09, 9.16, 5.016], [4.558, 9.812, 16.423], [6.029, 2.026, 8.542], [1.907, 3.91, 14.855], [9.2, 10.286, 5.791], [0.521, 8.231, 11.794], [1.563, 3.751, 8.923], [1.143, 8.162, 10.298], [9.614, 5.577, 7.453], [0.925, 9.41, 9.288], [4.771, 9.325, 13.614], [9.856, 2.562, 9.553], [6.267, 6.156, 7.982], [1.285, 7.751, 15.151], [4.55, 5.86, 6.072], [10.216, 4.559, 11.372], [10.116, 6.56, 5.085], [7.469, 5.895, 5.766], [5.995, 3.833, 6.543], [8.076, 2.392, 7.0], [6.03, 10.205, 9.674], [2.712, 7.924, 10.649], [9.087, 5.544, 5.876], [9.843, 2.897, 11.153], [3.85, 4.76, 8.243], [2.51, 4.791, 10.926], [1.693, 4.639, 13.381], [5.005, 6.808, 10.135], [1.286, 4.259, 11.875], [6.465, 2.39, 7.025], [8.545, 2.342, 11.851], [0.547, 6.792, 9.596], [9.198, 10.327, 13.828], [9.694, 8.922, 14.528], [8.314, 0.282, 17.856], [4.652, 0.532, 19.975], [8.144, 1.793, 21.554], [1.447, 4.887, 16.024], [8.039, 5.614, 17.764], [1.169, 0.794, 17.847], [6.39, 2.944, 21.983], [5.999, 1.314, 10.719], [9.382, 2.857, 15.409], [9.89, 4.379, 20.452], [9.978, 9.733, 18.32], [4.651, 5.781, 19.969], [9.897, 0.503, 21.928], [1.14, 0.537, 19.97], [4.646, 7.041, 21.551], [2.744, 1.878, 17.712], [5.241, 2.072, 16.474], [9.899, 8.194, 21.981], [8.147, 8.509, 20.168], [4.648, 8.508, 20.162], [6.369, 10.19, 18.234], [5.3, 4.716, 15.889], [4.644, 1.794, 21.554], [6.386, 7.069, 18.135], [10.237, 8.474, 16.51], [8.129, 4.096, 16.38], [4.454, 0.757, 17.783], [1.187, 10.086, 16.249], [1.141, 1.794, 21.553], [1.524, 7.634, 17.605], [1.14, 3.261, 20.161], [1.143, 7.044, 21.548], [2.95, 4.923, 18.31], [9.716, 1.64, 17.244], [2.828, 8.645, 16.436], [6.4, 0.503, 21.926], [4.643, 3.255, 20.159], [2.893, 5.752, 21.913], [9.896, 9.631, 20.454], [8.139, 5.787, 19.97], [2.892, 4.374, 20.449], [8.141, 3.26, 20.163], [1.135, 5.784, 19.968], [3.148, 9.208, 14.013], [5.803, 8.508, 14.546], [9.685, 6.78, 17.288], [7.202, 5.077, 14.634], [7.352, 6.587, 15.944], [2.894, 8.191, 21.979], [2.827, 9.865, 18.291], [6.228, 8.348, 16.543], [8.168, 9.266, 16.582], [6.394, 5.752, 21.927], [9.903, 4.572, 18.385], [6.394, 8.193, 21.984], [1.143, 8.895, 13.557], [6.399, 9.627, 20.457], [8.152, 0.536, 19.972], [1.043, 5.682, 17.818], [4.808, 5.644, 17.803], [6.392, 4.378, 20.453], [6.374, 4.488, 18.39], [9.891, 2.945, 21.981], [2.894, 0.502, 21.921], [8.145, 7.041, 21.555], [2.893, 2.943, 21.979], [0.834, 2.668, 14.884], [4.267, 7.254, 16.674], [1.146, 8.511, 20.157], [9.89, 5.753, 21.923], [2.897, 9.627, 20.454], [7.229, 8.023, 11.973], [8.52, 5.432, 11.819], [0.923, 2.612, 11.762], [4.916, 8.368, 12.195], [6.871, 1.395, 12.82], [1.25, 1.64, 13.333], [5.169, 0.345, 13.339], [8.837, 4.095, 13.988]]}, "structure_after_r2SCAN": {"cell_angstrom": [10.5, 10.5, 27.0], "elements": "O O Si O O O O Si Si O O Si O O O Si O O Si Si Si O O Si O O O Si O O Si Si O O O O O Si Si O O O Si Si O O Si O O Si O O O O O O O O O Si O Si Si O O O O Si Si O O Si O Hf O Hf O Hf Hf O O Hf Hf O O O O Hf O O O O O O O Hf O Hf O Hf O Hf O O Hf O O Hf O O O Hf O Hf O O O O O Hf O O O Hf O O O O Hf Hf O Hf Hf Hf O O O Hf O O O O O Hf In Li O O In Li O O", "tags": "01110100010100111001001000001100110001001010111011101010000110101111011111221112112122221122211211111212211122222222111112111212122112122221122211111111", "positions_angstrom": [[2.293, 9.936, 6.991], [7.119, 9.367, 10.398], [4.29, 8.153, 10.63], [3.941, 2.852, 9.99], [10.026, 10.475, 7.197], [8.676, 1.13, 14.574], [7.614, 9.796, 5.888], [3.198, 8.731, 6.397], [0.568, 2.601, 8.464], [6.16, 3.116, 13.93], [9.346, 1.275, 5.1], [5.045, 3.172, 15.173], [1.461, 1.271, 8.472], [9.196, 4.045, 5.231], [3.481, 3.223, 14.66], [6.305, 5.912, 9.616], [0.269, 0.207, 13.124], [6.15, 9.936, 8.043], [1.002, 10.329, 7.891], [5.553, 2.721, 9.896], [3.392, 6.002, 7.273], [3.493, 7.612, 7.55], [7.58, 6.466, 10.382], [0.441, 7.893, 5.597], [5.853, 1.203, 6.082], [0.282, 7.858, 7.238], [1.754, 5.787, 7.34], [6.083, 5.442, 6.539], [8.051, 9.978, 12.749], [4.52, 9.593, 9.915], [0.398, 6.431, 8.049], [9.341, 2.633, 6.02], [6.138, 4.252, 10.012], [7.443, 6.306, 13.02], [2.081, 8.043, 5.325], [0.166, 2.857, 6.922], [4.703, 9.292, 5.915], [3.01, 4.083, 9.498], [6.062, 10.117, 6.427], [10.09, 9.16, 5.016], [4.661, 9.781, 16.246], [6.029, 2.026, 8.542], [1.989, 3.874, 14.721], [9.2, 10.286, 5.791], [0.517, 8.237, 11.76], [1.57, 3.746, 8.908], [1.144, 8.156, 10.276], [9.614, 5.577, 7.453], [0.927, 9.405, 9.272], [4.835, 9.315, 13.547], [9.834, 2.573, 9.51], [6.267, 6.156, 7.982], [1.332, 7.693, 15.008], [4.55, 5.86, 6.072], [10.222, 4.568, 11.298], [10.116, 6.56, 5.085], [7.469, 5.895, 5.766], [5.995, 3.833, 6.543], [8.076, 2.392, 7.0], [6.015, 10.215, 9.672], [2.712, 7.915, 10.617], [9.087, 5.544, 5.876], [9.85, 2.906, 11.107], [3.85, 4.76, 8.243], [2.519, 4.836, 10.871], [1.722, 4.648, 13.289], [4.987, 6.788, 10.099], [1.29, 4.277, 11.796], [6.465, 2.39, 7.025], [8.564, 2.321, 11.792], [0.54, 6.783, 9.593], [9.278, 10.352, 13.718], [9.772, 8.944, 14.409], [8.409, 0.27, 17.675], [4.747, 0.519, 19.789], [8.239, 1.781, 21.368], [1.538, 4.849, 15.888], [8.134, 5.586, 17.604], [1.273, 0.765, 17.65], [6.485, 2.932, 21.797], [5.983, 1.296, 10.69], [9.492, 2.857, 15.298], [9.985, 4.366, 20.265], [10.075, 9.721, 18.136], [4.747, 5.769, 19.783], [9.992, 0.49, 21.742], [1.236, 0.524, 19.784], [4.741, 7.028, 21.365], [2.841, 1.843, 17.492], [5.336, 2.042, 16.289], [9.995, 8.182, 21.795], [8.243, 8.497, 19.982], [4.744, 8.496, 19.976], [6.465, 10.156, 18.053], [5.367, 4.685, 15.72], [4.74, 1.781, 21.368], [6.47, 7.063, 17.995], [10.321, 8.44, 16.37], [8.196, 4.048, 16.248], [4.55, 0.723, 17.6], [1.289, 10.055, 16.04], [1.237, 1.782, 21.366], [1.606, 7.618, 17.445], [1.236, 3.248, 19.975], [1.238, 7.032, 21.362], [3.046, 4.91, 18.136], [9.835, 1.619, 17.099], [2.922, 8.609, 16.266], [6.496, 0.491, 21.739], [4.739, 3.243, 19.973], [2.989, 5.739, 21.727], [9.992, 9.618, 20.268], [8.235, 5.774, 19.784], [2.988, 4.362, 20.262], [8.237, 3.247, 19.977], [1.231, 5.772, 19.782], [3.231, 9.164, 13.982], [5.952, 8.503, 14.386], [9.781, 6.73, 17.093], [7.285, 5.03, 14.507], [7.423, 6.544, 15.815], [2.989, 8.179, 21.793], [2.926, 9.846, 18.1], [6.326, 8.329, 16.414], [8.263, 9.23, 16.439], [6.49, 5.739, 21.741], [9.997, 4.543, 18.199], [6.489, 8.181, 21.798], [1.215, 8.91, 13.491], [6.495, 9.614, 20.27], [8.247, 0.524, 19.786], [1.131, 5.67, 17.659], [4.895, 5.624, 17.628], [6.488, 4.366, 20.267], [6.46, 4.468, 18.207], [9.987, 2.933, 21.795], [2.989, 0.49, 21.735], [8.241, 7.029, 21.369], [2.988, 2.93, 21.793], [0.937, 2.623, 14.758], [4.368, 7.227, 16.49], [1.242, 8.498, 19.971], [9.986, 5.74, 21.737], [2.992, 9.614, 20.268], [7.238, 8.047, 11.983], [8.57, 5.482, 11.725], [0.944, 2.63, 11.671], [4.926, 8.354, 12.136], [6.91, 1.372, 12.76], [1.36, 1.632, 13.203], [5.196, 0.339, 13.257], [8.947, 4.084, 13.869]]}, "run_times": ["melt and quench of 2 cells with the learned potential PET-MAD, 64 runs (152 atoms): 3,425 to 6,943 s each on 4 vCPUs (AMD EPYC, Intel Xeon).", "r²SCAN relaxation, 128 runs (152 atoms): 103 to 882 s each on 16 vCPUs (AMD EPYC, Intel Xeon).", "HSE06 single point, 4 runs (152 atoms): 341 to 690 s each on 16 vCPUs (AMD EPYC, Intel Xeon)."]}